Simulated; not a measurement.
{"formula": "Pt7GaGe2Bi2", "space_group": "I4/mmm", "property": "orbital make-up of the electronic states", "method": {"name": "r²SCAN, with Löwdin's projections of the states", "program": "our DFT code", "known_error": "In our tests on 61 crystals, our DFT code and VASP agreed within 0.05 eV on a centre and 1 point on a share nine times in ten, but another choice of orbitals often changes a share by 10 to 60% of itself, and typically moves a centre by 0.1 eV, or by 0.3 for an early metal's d and 0.7 for a metal's p."}, "notes": ["Our DFT code projects the states on free atoms' orbitals, made orthogonal by Löwdin's method, and our own script averages over energy, so counts and shares are approximate.", "A shell's centre is the mean energy of the middle 80% of its filled states, over all its element's atoms, and its marks are the means around their 10% and 90% points. Its count includes its share of the bonds, so a formally empty shell has one too.", "Energies are from the Fermi level, and states are counted down to −12 eV, or −17 for Ga 4s, Ga 4p, Ge 4s, Ge 4p, Bi 6s and Bi 6p. A shell may have gaps between its marks, so its centre is a mean and needn't be a level. Weight in a distant band can pull a mark far out, and the centre too.", "Densities of states are of both spins, and are converged to about 5%, except beside narrow peaks and in dips. Those at the Fermi level are averaged over about 0.1 eV, so beside a steep edge they take in its tail.", "The rest of the states lies in shells that aren't named, such as most elements' outer s, or in no orbital, as between the atoms. Most metals' empty p shells aren't projected on, so their neighbours' counts and shares take in part of that weight.", "These states are calculated without spin–orbit coupling, which would split Bi 6p and Pt 5d."], "values": {"filled_shells": {"Pt 5d": {"electrons_per_atom": 9.0, "centre_eV": -3.25, "lower_mark_eV": -5.5, "upper_mark_eV": -1.2}, "Ga 4s": {"electrons_per_atom": 1.2, "centre_eV": -6.95, "lower_mark_eV": -9.1, "upper_mark_eV": -0.5}, "Ga 4p": {"electrons_per_atom": 2.2, "centre_eV": -4.55, "lower_mark_eV": -7.3, "upper_mark_eV": -1.0}, "Ge 4s": {"electrons_per_atom": 1.5, "centre_eV": -8.61, "lower_mark_eV": -10.3, "upper_mark_eV": -2.4}, "Ge 4p": {"electrons_per_atom": 2.6, "centre_eV": -3.41, "lower_mark_eV": -6.3, "upper_mark_eV": -0.5}, "Bi 6s": {"electrons_per_atom": 1.8, "centre_eV": -11.07, "lower_mark_eV": -12.6, "upper_mark_eV": -4.5}, "Bi 6p": {"electrons_per_atom": 3.0, "centre_eV": -3.56, "lower_mark_eV": -6.3, "upper_mark_eV": -0.6}}, "states_at_the_fermi_level_per_eV_per_atom": 0.5, "mean_states_per_eV_per_atom_in_ranges_from_the_fermi_level": {"−1.5 to 0 eV": 0.73, "−0.3 to 0 eV": 0.62, "0 to 0.3 eV": 0.41, "0 to 1.5 eV": 0.28}, "shares_at_the_fermi_level_percent": {"Pt 5d": 47, "Ge 4p": 17, "Bi 6p": 16, "Ga 4s": 4, "Ga 4p": 3, "Ge 4s": 2, "Bi 6s": 2, "the rest": 9}, "states_at_the_fermi_level_per_eV_per_atom_of_its_element": {"Pt 5d": 0.4, "Ga 4s": 0.22, "Ga 4p": 0.2, "Ge 4s": 0.056, "Ge 4p": 0.5, "Bi 6s": 0.051, "Bi 6p": 0.49}}, "structure": {"cell": {"a": 3.924, "c": 30.403}, "sites": [["Pt", "2a", 0, 0, 0], ["Pt", "4e", 0, 0, 0.1957], ["Pt", "8g", 0, 0.5, 0.0654], ["Ga", "2b", 0, 0, 0.5], ["Ge", "4e", 0, 0, 0.1158], ["Bi", "4e", 0, 0, 0.2895]], "relaxed_in": "r²SCAN", "starting_structure": "a calculated one from the Alexandria database"}, "ground_state": {"method": "r²SCAN", "program": "our DFT code", "energy_above_hull_meV_per_atom": 87, "magnetic_order": "none"}, "notes_on_the_results": {"notes": ["Within 1.5 eV of the Fermi level the density of states, per eV and atom and averaged over about 0.1 eV, is highest (0.94) at −1.15 eV. Within 1.5 eV of the Fermi level it is lowest (0.21) at +0.75 eV."]}, "run_times": {"this_property": ["Our DFT code, r²SCAN single point with density of states (12 atoms, 9×9×9 k-mesh, 17×17×17 k-mesh for the density of states): 1.7 min on 16 vCPUs (Intel Xeon)."]}}